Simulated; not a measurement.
{"formula": "Ba3SnO", "space_group": "Pm-3m", "property": "electron–phonon coupling and superconductivity", "method": {"name": "An attempt at harmonic phonons and their coupling to the electrons by linear response in PBEsol, with spin–orbit coupling", "program": "dft", "known_error": "In our tests on 11 heavy superconductors it gave 0.4 to 3.4 times the measured transition temperatures, and typically 0.8 times."}, "notes": ["The second relaxation and the linear response have no dispersion forces.", "The second relaxation has no spin–orbit coupling.", "It's in PBEsol since the DFT code's linear response in r²SCAN doesn't take spin–orbit coupling."], "caution": "The crystal's structure or ground state is in some doubt; see the notes after the results.", "structure": {"cell": {"a": 5.436}, "sites": [["Ba", "3c", 0, 0.5, 0.5], ["Sn", "1a", 0, 0, 0], ["O", "1b", 0.5, 0.5, 0.5]], "relaxed_in": "r²SCAN+rVV10", "starting_structure": "a measured one from the Crystallography Open Database"}, "values": {"electron_phonon_coupling_lambda": null, "superconducting_temperature_K": null}, "ground_state": {"method": "r²SCAN+rVV10", "program": "dft", "energy_above_hull_meV_per_atom": 0, "magnetic_order": "none"}, "notes_on_the_results": {"notes": ["No value is given. In PBEsol it has an imaginary harmonic phonon, of 2.1i meV at q = (0.5, 0.5, 0.5) in the reciprocal axes of the cell that is given. The crystal may distort, or be held by its atoms' own motion, or the functional may be wrong. A mode this small can also come from too few k-points. Over the three modes of that frequency, Ba has 100% of the atoms' mean square displacement. Of the mean square motion between Ba and its nearest neighbours (O), nearly all is across the bonds. There were 2 runs, in which the phonons' mesh, the k-points and the Fermi surface's mesh stood for supercells of the following widths. At 16, 32 and 97 Å, some phonons came out imaginary between the calculated wavevectors. At 19, 37 and 112 Å, a calculated phonon was imaginary, at 2.1i meV. For the linear response, the crystal was first relaxed again in PBEsol, where its volume is 2.5% smaller.", "The remaining notes are on the crystal's structure and ground state.", "The ground state's bands, in r²SCAN+rVV10, touch or overlap only slightly, and that functional can close a real gap."]}, "run_times": {"this_property": ["PBEsol single point, 2 runs (5 atoms): 5 s (54 k-points) and 7 s (9×9×9 k-mesh) on 4 vCPUs (AMD EPYC).", "PBEsol relaxation (5 atoms, 256 k-points, 4 steps): 7 s on 4 vCPUs (AMD EPYC).", "PBEsol+SOC DFPT electron–phonon coupling with its ground state, Boltzmann resistivity and Eliashberg equations, stopped early after an imaginary phonon, 2 runs (5 atoms): 18 min (256 k-points, 32-point q-mesh) and 2.3 h (6×6×6 k-mesh, 3×3×3 q-mesh) on 60 vCPUs (Intel Xeon).", "Together these used 158 vCPU-hours."]}}